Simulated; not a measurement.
{"formula": "CaNi2Ga2", "space_group": "P4/nmm", "property": "Bader charges", "method": {"name": "r²SCAN, with Bader's analysis of the density", "program": "our DFT code", "known_error": "In our tests on over 100 crystals, our DFT code's and VASP's mean charges of an element differed by 0.01 e in the median, and by about 0.3 e at most, in perchlorates, where our DFT code's match a calculation with all the electrons."}, "notes": ["Sites are numbered by element in the order of the structure's list, and are given only where an element's atoms differ by 0.05 e or more.", "A Bader charge is not an oxidation state: in a salt it's usually smaller, and in an alloy it also counts how the atoms share the space.", "Our own script averages the atoms' charges, and gives any maximum of the density on a bond between two like atoms of a non-metal or metalloid to those atoms.", "Electrons between the atoms, as in an electride, count as an atom's unless the density has a maximum there."], "structure": {"origin_choice": 2, "cell": {"a": 4.153, "c": 9.519}, "sites": [["Ca", "2c", 0.25, 0.25, 0.2439], ["Ni", "2a", 0.75, 0.25, 0], ["Ni", "2c", 0.25, 0.25, 0.6289], ["Ga", "2b", 0.75, 0.25, 0.5], ["Ga", "2c", 0.25, 0.25, 0.8781]], "relaxed_in": "r²SCAN", "starting_structure": "a calculated one from the Alexandria database"}, "values": {"mean_charges_e": {"Ca": 1.41, "Ni": -0.62, "Ga": -0.08}, "charges_of_unlike_sites_e": {"Ni1": -0.5, "Ni2": -0.74, "Ga1": -0.02, "Ga2": -0.15}, "mean_basin_volumes_Å3": {"Ca": 13.3, "Ni": 17.0, "Ga": 17.4}}, "ground_state": {"method": "r²SCAN", "program": "our DFT code", "energy_above_hull_meV_per_atom": 50, "magnetic_order": "none"}, "run_times": {"this_property": ["Our DFT code, r²SCAN single point with Bader charges (10 atoms, 576 k-points): 41 s on 4 vCPUs (AMD EPYC)."]}}